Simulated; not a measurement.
{"formula": "Sc3Co2IrSn3", "space_group": "P-62m", "property": "magnetic ground state among collinear orders", "method": {"name": "r²SCAN", "program": "dft", "known_error": "On metals of V to Ni other than oxides and halides in our tests, it told rightly whether a magnet has a net moment or is an antiferromagnet in 82 of 96, made strong magnets' net moments 14% too large on average, and gave moments to 13 of 22 that have no magnetic order. Its competing phases and elements may have used any of our builds. Put on one zero, their energies agreed within 0.13 meV per atom in nine of ten, but about one magnetic run in fifty ended in another state."}, "notes": ["The moments are spins alone, and a site's is that within a sphere whose radius is about 0.4 of its atom's shortest bond.", "The values with spin–orbit coupling rest on a further run, with no atom moved and the spins started along c. All the others leave it out.", "r²SCAN puts the magnetic metals Cr, Fe and Co too low in energy beside many of their compounds, so one that has been made can seem unstable, most of all where that element is among its competing phases.", "Plain r²SCAN's moments in the antiferromagnetic metals that we tested were about right where the measured ones are large, but 1 to 2 μB too high where those are about 2 μB or less. Plain r²SCAN also gives moments, small or large, to many metals that have no magnetic order."], "caution": "Some of these results are doubtful; see the notes after them.", "structure": {"cell": {"a": 7.327, "c": 3.571}, "sites": [["Sc", "3f", 0.3896, 0, 0], ["Co", "2d", "1/3", "2/3", 0.5], ["Ir", "1a", 0, 0, 0], ["Sn", "3g", 0.7205, 0, 0.5]], "relaxed_in": "r²SCAN", "starting_structure": "a calculated one from the Open Quantum Materials Database"}, "values": {"magnetic_order": "antiferromagnetic", "kind_of_order_is_decided_in_this_method": true, "net_moment_μB_per_formula_unit": 0.0, "site_moments_μB": {"Sc": [0.13, -0.13, 0.02, -0.02], "Co": [1.4, -1.4]}, "with_spin_orbit": {"sizes_of_spin_moments_μB": {"Co": 1.39}}, "without_it_on_the_same_k_points": {"sizes_of_spin_moments_μB": {"Co": 1.4}}, "list_of_orders": [{"order": "spins opposed in none of the Co–Co pairs at 3.56 Å and all at 4.22 Å", "energy_meV_per_magnetic_atom": -15.5}, {"order": "the ground state's order (spins opposed in none of the Co–Co pairs at 3.56 Å and 2/3 at 4.22 Å)", "energy_meV_per_magnetic_atom": -9.8}, {"order": "spins opposed in none of the Co–Co pairs at 3.56 Å and 1/3 at 4.22 Å", "energy_meV_per_magnetic_atom": -6.9}, {"order": "parallel spins", "energy_meV_per_magnetic_atom": 0}, {"order": "spins opposed in all of the Co–Co pairs at 3.56 Å and all at 4.22 Å", "energy_meV_per_magnetic_atom": 55}]}, "ground_state": {"method": "r²SCAN", "program": "dft", "energy_above_hull_meV_per_atom": 72}, "notes_on_the_results": {"notes": ["By their coarse meshes of k-points, the list's energies can be several meV off.", "Spins are parallel out to 3.57 Å, and opposed in 2/3 of the Co–Co pairs at 4.23 Å and in 2/3 at 5.54 Å. The spins form alternating (110) layers, 3.7 Å apart.", "This is the lowest state found from 11 collinear starts. The list's distances and energies, per Co, are from rougher runs with fewer k-points, on the structure to which parallel spins first relaxed. With the two compared states relaxed and with the full k-points, this state lies 10.1 meV per Co below parallel spins. The order that is lowest in the list was relaxed too, and ended clearly higher. The list leaves out further states, from +58 up.", "Parallel spins gain 19.3 meV per Co by a distortion that changes the crystal's symmetry, to which an opposed order led, and the comparison allows for that.", "In its magnetic order, a distortion strains the crystal by up to 0.9% and shifts atoms by up to 0.06 Å, which is averaged out in the structure that is given."]}}